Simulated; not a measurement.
{"formula": "V0.5Sb1.5O5", "space_group": "C2/c", "property": "random alloy", "of": {"alloy": "(V1-xSbx)2O5", "x": 0.75}, "method": {"name": "r²SCAN on a special quasirandom cell of 112 atoms, at 0 K and without the entropy of mixing; the gap is HSE06's without spin–orbit coupling, self-consistent on one k-point, plus what a dense mesh adds in the end members, and with degenerate band edges averaged", "program": "The DFT code, and icet 4.0 for the arrangement", "known_error": "In our tests on seven alloys with a gap and no moments, whose interaction parameters were between 0 and 0.25 eV, those lay 0.03 eV from measured or fitted values on average, usually above."}, "notes": ["The distances are means over each shared site's 6 nearest atoms.", "The formation energy is relative to rhombohedral Sb, bcc V and O₂ molecules."], "values": {"band_gap_eV": null, "end_members_gaps_in_this_structure_eV": {"V2O5": 2.64, "Sb2O5": 2.34}, "mixing_energy_meV_per_atom": -0.1, "interaction_parameter_eV_per_shared_site": -0.003, "formation_energy_eV_per_atom": -1.669, "density_g_per_cm3": 6.1, "volume_Å3_per_atom": 11.21, "volume_above_vegards_law_percent": 0.2, "mean_nearest_neighbour_distances_Å": {"V–O": 1.93, "Sb–O": 1.99}}, "structure": {"cell": {"a": 12.548, "b": 4.768, "c": 5.394, "beta": 103.42}, "sites": [[{"V": 0.25, "Sb": 0.75}, "8f", 0.1387, 0.2564, 0.277], ["O", "4e", 0, 0.0906, 0.25], ["O", "8f", 0.1042, 0.4233, 0.9601], ["O", "8f", 0.2023, 0.0772, 0.625]], "relaxed_in": "r²SCAN", "starting_structure": "one between the relaxed V2O5 and Sb2O5, both begun in the structure of V2O5, which is a calculated one from the Materials Project"}, "ground_state": {"method": "r²SCAN", "program": "dft", "energy_above_hull_meV_per_atom": 29}, "notes_on_the_results": {"notes": ["Its gap in HSE06 has no value. Taken as they stand, this cell's levels give 2.83 eV, but that is 0.4 eV above the line between the end members' gaps, and so small a cell probably lacks the clusters that would narrow it.", "Among measured and predicted phases the hull is of Sb2O5 (C2/c) and VSbO5 (C2/c), and lies 29 meV per atom below the end members in this structure, from which the mixing energy is taken.", "The structure is the supercell's average, in V2O5's symmetry, and the atoms lie up to 0.23 Å from its sites. A learned potential took the relaxation's first steps, and DFT finished it."]}, "run_times": {"this_property": ["The learned potential PET-OMat, first guess at the structure, which DFT may not use (14 atoms): 9 s on 4 vCPUs (AMD EPYC).", "r²SCAN single point, 2 runs (14 atoms): 13 s (280 k-points) and 14 s (64 k-points, spin-polarised) on 4 vCPUs (AMD EPYC).", "r²SCAN relaxation (14 atoms, 64 k-points, 7 steps): 11 s on 4 vCPUs (AMD EPYC).", "r²SCAN single point with band energies (14 atoms, 64 k-points, bands at 149 k-points): 7 s on 16 vCPUs (AMD EPYC).", "r²SCAN single point with band energies, 2 runs (14 atoms, 64 k-points): 7 s (bands at 20 k-points) and 8 s (bands at 27 k-points) on 4 vCPUs (AMD EPYC).", "The learned potential PET-MAD, first guess at the structure, which DFT may not use (14 atoms): 11 s on 4 vCPUs (AMD EPYC).", "r²SCAN single point, 5 runs (14 atoms): from 10 s (64 k-points) to 15 s (240 k-points) on 4 vCPUs (AMD EPYC), summing to 63 s.", "r²SCAN relaxation, 2 runs: 8 s (14 atoms, 60 k-points, 7 steps) and 74 s (112 atoms, 2×2×2 k-mesh, 8 steps) on 16 vCPUs (AMD EPYC).", "r²SCAN relaxation, 2 runs (14 atoms): 10 s (48 k-points, 2 steps) and 19 s (60 k-points, 8 steps) on 4 vCPUs (AMD EPYC).", "r²SCAN single point with band energies, 2 runs: 8 s (14 atoms, 60 k-points, bands at 135 k-points) and 39 s (112 atoms, 1 k-point, bands at 9 k-points) on 16 vCPUs (AMD EPYC).", "r²SCAN single point with band energies, 3 runs (14 atoms): from 6 s (8 k-points, bands at 7 k-points) to 12 s (60 k-points, bands at 15 k-points) on 4 vCPUs (AMD EPYC), summing to 25 s.", "The learned potential PET-MAD, relaxations of the shaken end members, with the choice of their supercell (112 atoms): 45 s on 4 vCPUs (AMD EPYC).", "HSE06 single point with band energies, 4 runs (14 atoms, bands at 7 k-points): from 15 s (8 k-points) to 29 s (100 k-points) on 16 vCPUs (AMD EPYC), summing to 84 s.", "icet and the learned potential PET-MAD, search for a special quasirandom structure, and its relaxation to start DFT from (112 atoms): 94 s on 4 vCPUs (AMD EPYC).", "r²SCAN+SOC single point with band energies, 2 runs (14 atoms, 8 k-points, bands at 7 k-points): 13 to 15 s each on 4 vCPUs (AMD EPYC).", "HSE06 single point with unfolded bands (112 atoms, 1 k-point, bands at 7 k-points): 40 min on 16 vCPUs (AMD EPYC).", "Together these used 12 vCPU-hours.", "Its runs, timed or not, include those on its pure end members."]}}